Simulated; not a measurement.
{"formula": "K3Eu(PO4)2", "space_group": "P2_1/m", "property": "lattice thermal conductivity", "of": {"temperature_K": 300}, "method": {"name": "the phonons' Boltzmann equation with three-phonon, four-phonon and isotope scattering but none by spins, and wave-like tunnelling between branches, on forces from r²SCAN", "program": "The DFT code, and phono3py 4.13, with our own scripts for the force constants, the four-phonon rates and the isotopes' scattering", "known_error": "In our test of r²SCAN near 300 K on 44 crystals that are bonded in three dimensions, it lay typically 13% above single crystals' measured values and 50% above polycrystals', and one in ten was off by a factor of 2. None of those was a metal or a magnet, or held hydrogen. Our first tests had four-phonon rates from the quartic constants alone. With this record's method, on r²SCAN's or r²SCAN+rVV10's forces from the DFT code, 68 crystals' conductivities near 300 K lay a median of 12% above their measured values, and missed them by a factor of 1.3 on average. Most of those have no molecular ion."}, "notes": ["The conductivity is a mean over directions, for the perfect lattice as it is at 0 K, whether or not that survives to this temperature.", "The force constants were fitted to the forces in 70 randomly displaced supercells, with Born charges found by perturbation theory with PBEsol+U, on the crystal as relaxed in that, with a U of 8.8 eV on Eu.", "The forces are those of the ferromagnetic state that was calculated, at 0 K. Heat that the spins carry is left out, and so is their scattering of phonons. That scattering would lower the lattice's part, above all where the spins are disordered. In our test at 300 K, MnF₂, MnO and MnTe, and NiO and Fe₂O₃ with a U, came out at 0.7 to 1.4 times their measured conductivities, but Cr₂O₃ at 3.4 times.", "The strongest bonds set the cubic forces' share, which says little of a loosely held atom.", "The carriers' medians are weighted by the heat that each mode carries, and that of the free path needn't be the product of the other two. These medians follow whichever modes still carry the heat, so more scattering can raise them.", "Branches are counted from the lowest at each wavevector.", "The phonons' mesh has 175 wavevectors, and a listed mode's share of the heat is that of all its equivalent wavevectors together. The modes nearest Γ also stand for the longer waves that the mesh misses, so their shares, and those of the lowest frequencies, depend on the mesh. The four-phonon rates are sampled at random, so the lifetime and share of a mode that is scattered mostly that way can be far off.", "Tunnelling between branches is in the conductivity, and is left out of the shares of the heat and of the medians.", "An element's sites are numbered in the order in which the structure lists them.", "The heat capacity and the diffusivity too are the vibrations' alone.", "Wavevectors q are in the reciprocal axes of the conventional cell.", "The remaining notes are on the crystal's structure and ground state.", "r²SCAN puts Eu's filled 4f levels too high, which narrows the gap of a compound of divalent Eu or closes it, and its volume can be 5% too small. It also binds trivalent Eu too weakly, by about 0.6 eV for each Eu atom beyond its usual error, in our test against measurement.", "Beside the open 4f shell of trivalent Ce, Eu or Yb, the gap in r²SCAN usually opens at the 4f levels, and was 4 to 8 times too narrow in our tests on five oxides.", "r²SCAN can choose the wrong magnetic order, or give one to a crystal that really has none."], "caution": "The crystal's structure or ground state is in some doubt; see the notes after the results.", "values": {"conductivity_W_per_m_K": 1.2, "conductivity_by_axis_W_per_m_K": {"a": 0.94, "b": 1.4, "c": 1.2}, "isotopically_pure_conductivity_W_per_m_K": 1.2, "conductivity_in_100_nm_grains_W_per_m_K": 1.1, "conductivity_by_axis_within_one_100_nm_grain_W_per_m_K": {"a": 0.87, "b": 1.3, "c": 1.1}, "frequency_below_which_heat_is_carried_in_100_nm_grains_cm-1": {"50%": 57, "90%": 205}, "percent_of_heat_by_the_lowest_three_branches_in_100_nm_grains": 52, "lattice_thermal_diffusivity_mm2_per_s": 0.55, "isochoric_heat_capacity_MJ_per_m3_K": 2.13, "heat_carriers": {"median_free_path_nm": 6.8, "median_speed_km_per_s": 2.5, "median_lifetime_ps": 2.7, "percent_of_heat_capacity_that_carries_half_the_heat": 1.1}, "frequency_below_which_heat_is_carried_cm-1": {"50%": 54, "90%": 188}, "percent_of_heat_by_frequency_cm-1": {"0 to 50": 42, "50 to 100": 35, "100 to 150": 9, "150 to 200": 6, "200 to 250": 2, "250 to 300": 1, "300 to 350": 0, "350 to 400": 0, "over 400": 5}, "percent_of_heat_by_branch": {"1": 20, "2": 21, "3": 12, "4": 16, "5": 2, "6": 3, "7 to 84": 26}, "modes_that_carry_the_most_heat": [{"branch": 4, "at": "q = (0, 0, 1/5)", "equivalent_wavevectors": 2, "frequency_cm-1": 42, "speed_km_per_s": 5.7, "lifetime_ps": 6.5, "percent_of_heat": 4.4}, {"branch": 4, "at": "q = (1/5, 0, 0)", "equivalent_wavevectors": 2, "frequency_cm-1": 43, "speed_km_per_s": 4.4, "lifetime_ps": 5.6, "percent_of_heat": 3.1}, {"branch": 1, "at": "q = (0, 1/7, 1/5)", "equivalent_wavevectors": 4, "frequency_cm-1": 29, "speed_km_per_s": 2.8, "lifetime_ps": 7.8, "percent_of_heat": 2.7}, {"branch": 1, "at": "q = (0, 1/7, 0)", "equivalent_wavevectors": 2, "frequency_cm-1": 21, "speed_km_per_s": 2.7, "lifetime_ps": 12, "percent_of_heat": 2.4}, {"branch": 2, "at": "q = (0, 1/7, 1/5)", "equivalent_wavevectors": 4, "frequency_cm-1": 35, "speed_km_per_s": 3.1, "lifetime_ps": 5.6, "percent_of_heat": 2.4}, {"branch": 3, "at": "q = (0, 1/7, 0)", "equivalent_wavevectors": 2, "frequency_cm-1": 43, "speed_km_per_s": 4.4, "lifetime_ps": 4.4, "percent_of_heat": 2.3}, {"branch": 2, "at": "q = (0, 0, 1/5)", "equivalent_wavevectors": 2, "frequency_cm-1": 20, "speed_km_per_s": 2.8, "lifetime_ps": 14, "percent_of_heat": 2.2}, {"branch": 4, "at": "q = (1/5, 0, 1/5)", "equivalent_wavevectors": 2, "frequency_cm-1": 57, "speed_km_per_s": 4.3, "lifetime_ps": 4.2, "percent_of_heat": 1.8}], "heat_capacity_weighted_anharmonic_linewidth_percent_of_frequency": 3.1, "cubic_forces_at_classical_thermal_displacements_percent_of_harmonic": 15, "four_phonon_percent_of_heat_carrying_phonons_scattering": 17, "tunnelling_percent_of_conductivity": 26}, "structure": {"cell": {"a": 7.391, "b": 5.668, "c": 9.479, "beta": 90.76}, "sites": [["K", "2e", 0.0071, 0.25, 0.1907], ["K", "2e", 0.3014, 0.25, 0.9177], ["K", "2e", 0.8632, 0.25, 0.5908], ["Eu", "2e", 0.5076, 0.25, 0.2896], ["P", "2e", 0.3095, 0.25, 0.5727], ["P", "2e", 0.7346, 0.25, 0.9115], ["O", "2e", 0.2154, 0.25, 0.4259], ["O", "2e", 0.5143, 0.25, 0.5455], ["O", "2e", 0.6754, 0.25, 0.0676], ["O", "2e", 0.9401, 0.25, 0.8993], ["O", "4f", 0.2553, 0.028, 0.6569], ["O", "4f", 0.3443, 0.5275, 0.162]], "relaxed_in": "r²SCAN", "starting_structure": "a measured one from the Crystallography Open Database"}, "ground_state": {"method": "r²SCAN", "program": "dft", "energy_above_hull_meV_per_atom": 0, "magnetic_order": "ferromagnetic", "kind_of_order_is_decided_in_this_method": false}, "notes_on_the_results": {"notes": ["The isotopes' scattering is by Tamura's formula, with each atom's density of modes from our own sum over 11,904 wavevectors, in place of phono3py's widths.", "The four-phonon rates are our own sum of the golden rule. Beside the quartic constants, their amplitude has the cubic ones in second order, which cancel much of the quartic term where stiff bonds swing.", "Resonances, which the three-phonon rates already count, are subtracted from the four-phonon ones, and a rate that then falls below zero is set to zero.", "The value along c is rough, since in the relaxation-time approximation it changes by 21% between a coarser mesh of phonons and this one.", "The conductivity would be 18% higher without four-phonon scattering, and 1% lower in the relaxation-time approximation.", "Our own correction for the longest sound waves, which phono3py's mesh samples poorly, gives 11% of the conductivity.", "The grains' walls are taken to scatter every phonon. The conductivity in grains includes 0.30 W/(m K) of tunnelling, which was calculated again with the walls' scattering added to the modes' widths. The values by axis within one grain include tunnelling.", "Tunnelling isn't calculated again for the mean values without four-phonon scattering and with one isotope of each element, but is held at 0.30 W/(m K).", "By the fitted force constants, the lowest optical mode at Γ is 31 cm⁻¹, moving the atoms mostly along b, with 72% of its kinetic energy on O (48% on O2 and 21% on O5) and 13% on Eu; and the lowest mode of the waves that double the cell, at q = (1/2, 0, 0), is 26 cm⁻¹, moving the atoms mostly along b, with 47% of its kinetic energy on O (23% on O2 and 13% on O5) and 42% on Eu. Under 40 cm⁻¹ the fit can be off by tens of cm⁻¹, and can hide a weak instability. A mode can be low because its atoms are heavy, so these shares needn't show which atom is held most loosely.", "A separate calculation of its harmonic spectrum, by frozen waves, found no imaginary mode at its own wavevectors.", "The remaining notes are on the crystal's structure and ground state.", "Learned potentials relaxed some other structures of this formula and put them higher, and DFT didn't calculate them, so one may still be lower.", "Its Eu has a moment of about 6 μB, which marks it as trivalent, or nearly so. The real trivalent ion has no moment in its ground state, since its orbital moment, which is left out here, cancels its spin. r²SCAN also puts its one empty majority-spin 4f level at or just above the Fermi level, which closes any real gap or makes it far too narrow.", "The magnetic order is undecided, since the lowest states are too close to rank with confidence."]}, "run_times": {"this_property": ["Drawing of randomly displaced supercells: 4 s on 4 vCPUs (Intel Xeon).", "r²SCAN single point, 74 runs (spin-polarised): from 61 s (84 atoms, 18 k-points) to 21 min (140 atoms, 40 k-points) on 16 vCPUs, summing to 4.5 h.", "PBEsol+U single point, 2 runs (28 atoms, 24 k-points, spin-polarised): 26 to 28 s each on 4 vCPUs.", "PBEsol+U single point (28 atoms, 96 k-points, spin-polarised): 23 s on 16 vCPUs (AMD EPYC).", "PBEsol+U search for the lowest filling of the orbitals (28 atoms, 8 k-points, spin-polarised, light settings): 2.1 min on 4 vCPUs (Intel Xeon).", "PBEsol+U relaxation (28 atoms, 24 k-points, spin-polarised, 6 steps): 21 s on 16 vCPUs (AMD EPYC).", "PBEsol+U single point with band energies, 3 runs (28 atoms, 96 k-points, spin-polarised): from 20 s (bands at 27 k-points) to 34 s (bands at 64 k-points) on 16 vCPUs (AMD EPYC), summing to 87 s.", "PBEsol+U DFPT permittivity and Born charges with their ground state (28 atoms, 48 k-points, 64-point k-mesh for the field's response in a reduced basis, spin-polarised): 7.6 min on 16 vCPUs (AMD EPYC).", "phono3py and our own script, phonon Boltzmann transport with three-phonon scattering and randomly sampled four-phonon processes, after a fit of force constants to given forces (28 atoms, 175 three-phonon q-points): 18 min on 16 vCPUs (Intel Xeon).", "Together these used 80 vCPU-hours."]}}